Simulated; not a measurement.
{"material": "amorphous As₁₅Si₉Te₅₆S₂₀", "family": "selector and phase-change alloys", "design": {"base": "Te", "second": "Si", "second_percent": 9, "third": "As", "third_percent": 15, "fourth": "S", "fourth_percent": 20}, "nominal_atomic_percent": {"As": 15.0, "S": 20.0, "Si": 9.0, "Te": 56.0}, "method": "One cell of this glass, which learned potentials quenched from the melt and DFT then relaxed. One cell's values scatter about the glass's. The melts were cooled under a load, which was chosen to bring six trial glasses near their measured densities. So fast a quench leaves more disorder than a real glass has, and the composition may really crystallise or unmix. VASP then calculated the cells in r²SCAN+rVV10 at one k-point, without spin. A cell counts as relaxed if no force is over 0.15 eV/Å. A learned potential proposes how the ions follow a strain or a field, and directions in which it slides are pinned. That can leave one cell's modulus a fifth too high. The moduli are Voigt's averages, an upper bound. Neighbours are counted within 0.4 Å of the sum of their covalent radii but not across four-membered rings, and their means are over the atoms. The mean bond length averages each kind of bond's median. The formation energy is from the elements' crystals and molecules, whose runs had their own cutoff and k-meshes, with no correction. The electrons' responses are plain r²SCAN's. The spectrum is of independent electrons on a finer mesh, with the empty bands raised by HSE06's shift. Tauc's line is fitted where α is 100,000 to 400,000 per cm. The index is at 1550 nm, from that spectrum alone. The index leaves out the defects' absorption, below the Tauc gap or under 0.25 eV in r²SCAN. A nearly gapless cell's index can be a fifth from the others'.", "check_against_measurements": {"summary": "Against measurements on chalcogenide films and glasses, this method's mean error, and its root-mean-square error in a change, were: density 3% low and 4% (32 cases, and 1 with no value); Young's modulus 14% low and 20% (32 cases); index 7% high and 11% (18 cases); dielectric constant κ 4% high and 24% (8 cases, and 2 with no value); Tauc gap 22% low and 29% (27 cases). Over amorphous materials of all sorts, they were 1% high and 2% for 50 bond lengths, and 1% high and 13% for 53 coordination numbers. Between like materials the Tauc gap did no better than predicting no change. There were too few cases to judge dielectric constant κ. No formation energy or thermal conductivity was compared.", "properties": {"density": {"bar": "met", "least_change_taken_as_resolved": "10%"}, "Young's modulus": {"bar": "missed, with an error in a change of 20%, against a bar of 13% and 44% for predicting no change", "least_change_taken_as_resolved": "22%"}, "refractive index": {"bar": "missed, with an error in a change of 11%, against a bar of 3.5% and 22% for predicting no change", "least_change_taken_as_resolved": "13%"}, "mean bond length": {"bar": "missed, with an error in a change of 2.7% among films, against a bar of 2% and 22% for predicting no change", "least_change_taken_as_resolved": "4%"}, "mean coordination number": {"bar": "missed, with an error in a change of 13% (15% among films), against a bar of 10% and 69% for predicting no change", "least_change_taken_as_resolved": "17%"}}, "failed": {"Tauc gap, between like materials": "an error in a change of 29%, against a bar of 9% and 24% for predicting no change"}}, "atoms_in_the_cell": {"As": 16, "S": 20, "Si": 9, "Te": 57}, "density_g_per_cm3": 4.55, "youngs_modulus_gpa": 14.592, "mean_coordination": 2.333, "mean_bond_length_angstrom": 2.524, "formation_energy_ev_per_atom": -0.068, "refractive_index": 3.335, "tauc_gap_ev": 0.935, "bulk_modulus_gpa": 11.801, "shear_modulus_gpa": 5.639, "hse06_gap_between_levels_at_gamma_ev": 1.075, "failures": ["It gave no response to a field. Its Born charges missed their sum rule by over 0.1 e an atom, as a stalled run's can, and it is left out."], "structure_from_the_learned_potential": {"cubic_cell_side_angstrom": 14.859, "positions_angstrom": {"As": [[9.431, 1.854, 8.677], [13.616, 12.849, 13.286], [2.318, 8.437, 0.025], [10.447, 2.095, 5.396], [5.628, 1.038, 0.115], [12.79, 2.0, 6.222], [11.46, 9.189, 12.019], [4.104, 2.654, 13.835], [2.487, 13.712, 9.198], [5.374, 9.986, 12.577], [7.633, 13.002, 13.087], [0.623, 2.487, 13.418], [8.198, 13.778, 4.224], [2.172, 2.059, 0.422], [13.57, 3.117, 4.147], [5.316, 11.35, 4.77]], "S": [[2.136, 12.096, 10.809], [3.51, 6.751, 7.886], [1.857, 4.753, 9.853], [7.147, 5.933, 9.645], [2.36, 10.422, 13.724], [4.182, 6.842, 11.504], [9.275, 3.302, 10.474], [5.615, 3.438, 10.928], [0.041, 8.452, 0.005], [14.084, 10.808, 12.225], [4.299, 9.926, 9.047], [1.253, 4.345, 6.358], [4.635, 12.514, 6.661], [3.158, 2.225, 4.122], [4.084, 3.243, 7.461], [1.523, 0.836, 6.559], [1.531, 10.763, 7.563], [7.346, 2.547, 7.984], [14.368, 11.959, 0.396], [4.044, 9.583, 5.443]], "Si": [[2.545, 2.652, 6.116], [5.861, 5.539, 11.33], [2.677, 4.794, 7.88], [2.259, 10.376, 9.572], [7.355, 3.796, 9.709], [3.623, 10.706, 7.175], [1.785, 0.572, 4.438], [2.779, 6.702, 9.909], [0.255, 10.398, 14.022]], "Te": [[9.062, 7.956, 12.105], [7.082, 2.82, 4.16], [12.166, 6.189, 3.26], [10.944, 12.443, 2.182], [12.571, 4.134, 7.723], [11.956, 8.823, 2.177], [7.524, 12.263, 0.799], [11.044, 7.514, 6.048], [7.386, 0.771, 13.041], [13.395, 1.235, 14.558], [7.345, 9.675, 10.827], [13.946, 13.4, 7.98], [9.558, 5.141, 2.552], [12.992, 12.899, 4.024], [4.079, 5.972, 4.163], [14.496, 2.142, 9.688], [11.592, 6.318, 13.796], [11.539, 1.995, 12.674], [11.021, 12.449, 13.7], [2.376, 14.412, 14.524], [5.148, 12.556, 12.474], [7.019, 6.156, 5.602], [6.557, 9.724, 0.062], [11.991, 11.407, 8.079], [7.776, 10.547, 5.433], [1.678, 5.862, 2.624], [4.031, 13.992, 1.823], [10.024, 5.065, 6.782], [7.038, 8.496, 7.084], [6.807, 5.905, 13.658], [2.827, 9.664, 2.314], [9.632, 8.683, 0.761], [8.27, 7.52, 3.054], [4.561, 4.93, 0.173], [13.523, 5.666, 11.981], [4.824, 0.064, 9.518], [14.588, 0.916, 3.056], [12.461, 10.509, 5.392], [10.034, 8.66, 8.446], [0.362, 9.896, 3.778], [6.937, 13.339, 8.528], [0.141, 7.197, 4.479], [1.092, 8.412, 10.611], [9.203, 14.798, 1.929], [12.368, 8.001, 9.87], [6.05, 0.336, 4.711], [2.256, 13.067, 3.796], [10.742, 11.555, 11.041], [1.806, 0.754, 10.889], [11.356, 2.271, 2.895], [10.205, 3.827, 14.173], [9.958, 14.445, 6.032], [8.91, 14.453, 10.081], [7.442, 2.488, 1.38], [5.162, 7.994, 2.541], [0.598, 5.031, 13.915], [12.562, 0.202, 9.747]]}}, "structure_relaxed_by_dft": {"cubic_cell_side_angstrom": 15.064, "positions_angstrom": {"As": [[9.413, 1.812, 8.968], [13.825, 13.161, 13.238], [2.277, 8.779, 15.028], [10.538, 1.747, 5.649], [5.701, 1.113, 0.171], [12.898, 1.8, 6.474], [11.552, 9.362, 12.177], [4.188, 2.768, 14.082], [2.533, 13.921, 9.303], [5.462, 10.197, 12.627], [7.696, 13.21, 13.265], [0.76, 2.68, 13.526], [8.325, 13.72, 4.419], [2.201, 2.251, 0.429], [13.675, 2.972, 4.407], [5.537, 11.25, 4.759]], "S": [[2.295, 12.247, 10.879], [3.591, 6.768, 7.971], [1.786, 4.922, 9.946], [7.247, 5.963, 9.841], [2.357, 10.714, 13.821], [4.2, 6.972, 11.562], [9.245, 3.284, 10.708], [5.547, 3.52, 11.036], [15.054, 8.797, 14.943], [14.303, 11.124, 12.237], [4.458, 10.032, 9.121], [1.242, 4.419, 6.446], [4.918, 12.55, 6.602], [3.167, 2.19, 4.293], [3.993, 3.227, 7.651], [1.407, 0.89, 6.68], [1.795, 11.073, 7.585], [7.384, 2.563, 8.172], [14.555, 12.302, 0.194], [4.234, 9.573, 5.543]], "Si": [[2.484, 2.688, 6.259], [5.846, 5.614, 11.425], [2.65, 4.857, 7.992], [2.431, 10.571, 9.584], [7.349, 3.819, 9.895], [3.869, 10.806, 7.221], [1.854, 0.518, 4.619], [2.802, 6.814, 9.962], [0.239, 10.711, 14.059]], "Te": [[9.161, 8.148, 12.287], [7.22, 2.799, 4.059], [12.169, 6.189, 3.241], [11.654, 13.03, 2.1], [12.496, 3.934, 7.91], [12.084, 8.883, 2.344], [7.6, 12.404, 0.743], [11.073, 7.448, 6.217], [7.3, 0.772, 13.18], [13.729, 1.437, 14.61], [7.528, 9.911, 10.973], [14.277, 13.52, 8.25], [9.621, 5.331, 2.398], [13.408, 13.566, 4.141], [3.882, 6.095, 3.983], [14.703, 1.92, 9.894], [11.755, 6.495, 14.083], [11.824, 2.274, 12.826], [11.167, 12.822, 13.536], [2.336, 14.772, 14.899], [5.243, 12.782, 12.549], [7.054, 6.091, 5.692], [6.566, 9.911, 14.992], [13.164, 11.031, 8.124], [7.963, 10.427, 5.584], [1.385, 6.151, 2.813], [4.056, 14.367, 1.945], [10.041, 4.957, 6.767], [7.139, 8.378, 7.205], [6.847, 5.958, 13.733], [2.779, 9.859, 2.316], [9.722, 8.971, 1.0], [8.281, 7.633, 3.099], [4.7, 5.03, 0.193], [13.684, 5.883, 12.284], [4.912, 0.046, 9.382], [14.864, 0.906, 3.151], [12.571, 10.702, 5.379], [10.043, 8.502, 8.589], [0.039, 10.189, 4.164], [7.02, 13.474, 8.596], [15.061, 7.468, 4.805], [1.146, 8.63, 10.537], [9.436, 14.768, 2.242], [12.46, 8.129, 10.048], [6.306, 0.322, 4.76], [2.472, 13.262, 3.997], [10.914, 11.667, 11.068], [1.913, 0.76, 11.042], [11.463, 2.155, 3.203], [10.492, 3.946, 14.503], [10.196, 14.215, 6.155], [8.864, 14.608, 10.326], [7.607, 2.468, 1.31], [5.006, 8.216, 2.429], [0.659, 5.217, 14.081], [12.77, 15.046, 10.111]]}}, "run_times": ["melt and quench on a learned NEP in LAMMPS, and an anneal on PET-MAD-S 1.6, 6 runs (98 to 102 atoms): 659 to 704 s each on 4 vCPUs (Intel Xeon).", "r²SCAN+rVV10 relaxation in VASP, 6 runs (98 to 102 atoms): 894 to 3,464 s each on 16 vCPUs (AMD EPYC, Intel Xeon).", "r²SCAN response to a field in VASP, 2 runs (98 to 102 atoms): 5,247 to 5,394 s each on 16 vCPUs (AMD EPYC).", "r²SCAN+rVV10 force constants in VASP (98 atoms): 675 s on 16 vCPUs (AMD EPYC).", "r²SCAN+rVV10 elastic constants in VASP, 6 runs (98 to 102 atoms): 613 to 2,378 s each on 16 vCPUs (AMD EPYC).", "HSE06 levels in VASP, 4 runs (98 to 102 atoms): 206 to 317 s each on 16 vCPUs (AMD EPYC).", "r²SCAN optical spectrum in VASP, 4 runs (98 to 102 atoms): 473 to 929 s each on 16 vCPUs (AMD EPYC, Intel Xeon).", "r²SCAN response to a field in VASP, with no result, 2 runs: 59 to 9,045 s each on 16 vCPUs (AMD EPYC)."]}